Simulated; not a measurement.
{"formula": "BaVO2(AsO4)", "space_group": "P2_1/c", "property": "dielectric response", "method": {"name": "r²SCAN perturbation theory, at 0 K", "program": "dft", "known_error": "In our tests against measurements, in r²SCAN, electronic permittivities under 5, in transition metals' compounds, were typically 10% off (4 crystals), and static ones under 20 were 4% off (85, mostly measured at room temperature)."}, "notes": ["The indices and the reflectance, at normal incidence, hold well below the gap and above the vibrations, and the polarisability is by Clausius and Mossotti's relation. A single permittivity is a mean over directions, and the single index and the reflectance follow from the mean electronic permittivity. The principal indices are listed lowest first, and the birefringence is their spread.", "Tensors have x along a and y in the plane of a and b, and a Born tensor is that of the atom at its site's listed position, with a row for each direction of the field. An element's sites are numbered in the structure's order.", "The listed frequencies are harmonic, at Γ and transverse, with each degenerate set given once. Stability away from Γ wasn't calculated.", "The remaining notes are on the crystal's structure and ground state.", "In our tests on thirteen oxides of pentavalent V, the gap in r²SCAN was from 13% narrower than the measured one to 30% wider, and more often wider."], "structure": {"cell": {"a": 5.743, "b": 10.223, "c": 8.913, "beta": 90.78}, "sites": [["Ba", "4e", 0.1443, 0.1947, 0.0869], ["V", "4e", 0.3465, 0.5908, 0.0862], ["As", "4e", 0.3461, 0.6148, 0.7198], ["O", "4e", 0.1037, 0.6381, 0.1602], ["O", "4e", 0.1063, 0.5786, 0.6229], ["O", "4e", 0.2857, 0.6761, 0.8941], ["O", "4e", 0.3092, 0.0621, 0.5225], ["O", "4e", 0.4759, 0.2273, 0.8586], ["O", "4e", 0.4876, 0.0326, 0.2345]], "relaxed_in": "r²SCAN", "starting_structure": "a calculated one from the Materials Project"}, "values": {"static_permittivity": 13.0, "electronic_permittivity": 3.57, "ionic_permittivity": 9.4, "refractive_index": 1.89, "principal_refractive_indices": [1.807, 1.909, 1.949], "birefringence": 0.142, "reflectance_below_the_gap": 0.095, "electronic_polarisability_Å3_per_formula_unit": 14.4, "static_permittivity_tensor": [[8.92, 0, 0.91], [0, 16.8, 0], [0.91, 0, 13.2]], "electronic_permittivity_tensor": [[3.28, 0, 0.07], [0, 3.8, 0], [0.07, 0, 3.63]], "born_charges_e": [{"site": "Ba", "mean": 2.96, "tensor": [[3.06, -0.02, 0.06], [0.09, 3.02, -0.55], [0.07, -0.22, 2.8]]}, {"site": "V", "mean": 4.32, "tensor": [[3.15, -0.98, 0.19], [-1.42, 5.01, 0.2], [0.17, 0.51, 4.81]]}, {"site": "As", "mean": 3.71, "tensor": [[3.04, 0.19, 0.19], [0.32, 3.99, -1.03], [0.13, -0.89, 4.08]]}, {"site": "O1", "mean": -1.67, "tensor": [[-2.22, 0.7, 0.81], [1.08, -1.29, -0.57], [0.92, -0.48, -1.52]]}, {"site": "O2", "mean": -1.78, "tensor": [[-1.79, -0.27, -0.66], [0, -1.73, 0.07], [-0.77, 0.19, -1.83]]}, {"site": "O3", "mean": -1.94, "tensor": [[-1.15, 0.19, -0.06], [0.3, -1.36, 0.73], [-0.04, 0.36, -3.3]]}, {"site": "O4", "mean": -1.7, "tensor": [[-1.06, 0, 0.15], [-0.16, -2.83, 0.55], [0.24, 0.66, -1.21]]}, {"site": "O5", "mean": -2.0, "tensor": [[-1.5, 0.19, 0.16], [0.16, -2.72, -0.73], [0.2, -0.97, -1.78]]}, {"site": "O6", "mean": -1.9, "tensor": [[-1.54, -0.53, -0.84], [-0.68, -2.11, -0.71], [-0.92, -0.68, -2.06]]}], "infrared_active_frequencies_cm-1": [61, 72, 83, 99, 99, 110, 111, 120, 123, 138, 152, 172, 172, 187, 193, 201, 223, 236, 244, 245, 251, 275, 290, 298, 307, 341, 349, 358, 364, 385, 400, 402, 421, 443, 445, 491, 502, 513, 524, 745, 749, 769, 771, 801, 804, 873, 877, 887, 924, 944, 948], "permittivity_that_each_adds": [0.38, 0.31, 0.06, 0.46, 0.99, 1.15, 0.63, 0.66, 0.09, 0.25, 0.14, 0.15, 0.15, 0.87, 0.03, 0.49, 0.23, 0.03, 0.0, 0.1, 0.04, 0.01, 0.0, 0.02, 0.08, 0.22, 0.01, 0.43, 0.0, 0.02, 0.01, 0.14, 0.03, 0.0, 0.04, 0.18, 0.13, 0.07, 0.03, 0.21, 0.21, 0.04, 0.0, 0.05, 0.01, 0.05, 0.06, 0.03, 0.01, 0.08, 0.0], "other_optical_frequencies_cm-1": [48, 56, 73, 82, 88, 89, 97, 102, 118, 123, 130, 157, 165, 175, 175, 180, 213, 228, 232, 233, 244, 246, 258, 263, 275, 279, 295, 319, 328, 345, 353, 358, 384, 386, 420, 424, 439, 448, 500, 514, 530, 550, 740, 741, 759, 803, 816, 820, 845, 856, 889, 894, 968, 973], "highest_polar_longitudinal_frequency_cm-1": 993}, "ground_state": {"method": "r²SCAN", "program": "dft", "energy_above_hull_meV_per_atom": 0, "magnetic_order": "none"}, "notes_on_the_results": {"notes": ["Of the 9.40 that the ions add to the mean permittivity, 1.15 comes from the vibration at 110 cm⁻¹ (kinetic energy 42% O, 41% Ba and 12% V), 0.99 from that at 99 cm⁻¹ (59% Ba, 19% O, 12% V and 10% As) and 0.87 from that at 187 cm⁻¹ (65% O, 18% V and 13% As). The lowest vibration that adds 0.1 or more is at 61 cm⁻¹ (56% Ba, 25% O and 10% V), and adds 0.38. The polar vibrations' mean frequency, weighted by what each adds and taken over inverse squares, is 125 cm⁻¹.", "The lowest optical vibration's kinetic energy is 51% Ba, 23% O and 20% As, and the highest one's 74% O and 25% V.", "The structure's symmetry forbids piezoelectricity."]}, "run_times": {"this_property": ["r²SCAN DFPT Γ-point phonons, permittivity and Born charges with their ground state (36 atoms, 24 k-points, further k-points of its own for the field's response): 1.7 min on 16 vCPUs (AMD EPYC 9R45)."]}}